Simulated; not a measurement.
{"formula": "Ca2Au2In3Al", "space_group": "Cm", "property": "Mössbauer parameters", "of": {"nucleus": "197Au"}, "method": {"name": "r²SCAN", "program": "dft", "known_error": "Those of linear gold(I) were 11 to 38% too small, and those of square-planar gold(III) up to 1.9 mm/s off, most of all where the measured one is near zero."}, "notes": ["Spin–orbit coupling is left out, which can move the gradients at and beside Au and In. In our tests it moved some heavy elements' by next to nothing, and Bi's in Bi₂Se₃ by over half.", "The line was fitted to shifts from −1.47 to +2.45 mm/s, so one outside that range may be further off."], "caution": "Some of these results are doubtful; see the notes after them.", "structure": {"cell": {"a": 10.726, "b": 4.535, "c": 7.45, "beta": 90.85}, "sites": [["Ca", "2a", 0, 0, 0], ["Ca", "2a", 0.1508, 0, 0.5139], ["Au", "2a", 0.2791, 0, 0.9777], ["Au", "2a", 0.8564, 0, 0.5143], ["In", "2a", 0.4338, 0, 0.2991], ["In", "2a", 0.4538, 0, 0.7002], ["In", "2a", 0.7094, 0, 0.196], ["Al", "2a", 0.7216, 0, 0.8069]], "relaxed_in": "r²SCAN", "starting_structure": "a calculated one from the Open Quantum Materials Database"}, "values": {"sites": {"Au1": {"isomer_shift_mm_per_s": null, "quadrupole_splitting_mm_per_s": -1.09, "Vzz_1e21_V_per_m2": -9.81, "asymmetry": 0.51, "Vzz_axis": "along b"}, "Au2": {"isomer_shift_mm_per_s": null, "quadrupole_splitting_mm_per_s": 0.45, "Vzz_1e21_V_per_m2": 4.18, "asymmetry": 0.35, "Vzz_axis": "at 40° to its shortest bond (to Al)"}}}, "ground_state": {"method": "r²SCAN", "program": "dft", "energy_above_hull_meV_per_atom": 18, "magnetic_order": "none"}, "notes_on_the_results": {"notes": ["The parameters are for atoms at rest. Velocities are for the γ ray of 77.3 keV. The splitting has the sign of eQVzz, for the ground level's tabulated quadrupole moment Q of +547 mb (Stone, IAEA, INDC(NDS)-0833, 2021). A site's number counts its element's sites in the structure's order.", "At Au1 the isomer shift comes out as +4.00 mm/s.", "At Au2 the isomer shift comes out as +3.82 mm/s.", "At Au2, a coarser mesh of k-points changes the quadrupole splitting by 0.03 mm/s.", "By Löwdin's projections in the DFT code, Au1's d orbitals hold 9.58 electrons, and dxy + dx²−y² − (dxz + dyz)/2 − dz² is +0.02, with z along the axis of Vzz; Au2's d orbitals hold 9.59 electrons, and dxy + dx²−y² − (dxz + dyz)/2 − dz² is +0.03, with z along the axis of Vzz. These counts move charge from anions to cations, so they compare only between sites with like neighbours, and to about 0.03 electron. A positive imbalance makes Vzz more positive, but uneven p orbitals, which aren't counted, often outweigh it.", "The isomer shift is against a source in Pt, from the density at the nucleus by a straight line that is fitted to the measured shifts of 12 sites. It misses those by nearly a fifth of their range, so the shift isn't given as a value."]}, "run_times": {"this_property": ["r²SCAN single point with electric field gradients (8 atoms, 2,240 k-points): 61 s on 16 vCPUs (Intel Xeon).", "r²SCAN single point with electric field gradients on a coarser k-mesh as a check (8 atoms, 1,080 k-points): 3.5 min on 4 vCPUs (Intel Xeon).", "r²SCAN single point (8 atoms, 540 k-points): 19 s on 16 vCPUs (AMD EPYC).", "Together these used 35 vCPU-minutes."]}}